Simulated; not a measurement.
{"formula": "MgAu2Zn2", "space_group": "I4/mmm", "property": "Bader charges", "method": {"name": "r²SCAN, with Bader's analysis of the density", "program": "our DFT code", "known_error": "In our tests on over 100 crystals, our DFT code's and VASP's mean charges of an element differed by 0.01 e in the median, and by about 0.3 e at most, in perchlorates, where our DFT code's match a calculation with all the electrons."}, "notes": ["A Bader charge is not an oxidation state: in a salt it's usually smaller, and in an alloy it also counts how the atoms share the space.", "Our own script averages the atoms' charges, and gives any maximum of the density on a bond between two like atoms of a non-metal or metalloid to those atoms.", "Electrons between the atoms, as in an electride, count as an atom's unless the density has a maximum there.", "The values leave out spin–orbit coupling."], "values": {"mean_charges_e": {"Mg": 1.62, "Au": -1.17, "Zn": 0.36}, "mean_basin_volumes_Å3": {"Mg": 6.5, "Au": 27.0, "Zn": 13.3}}, "structure": {"cell": {"a": 3.625, "c": 13.253}, "sites": [["Mg", "2a", 0, 0, 0], ["Au", "4e", 0, 0, 0.3971], ["Zn", "4d", 0, 0.5, 0.25]], "relaxed_in": "r²SCAN", "starting_structure": "a calculated one from the Alexandria database"}, "ground_state": {"method": "r²SCAN", "program": "our DFT code", "energy_above_hull_meV_per_atom": 36, "magnetic_order": "none"}, "run_times": {"this_property": ["Our DFT code, r²SCAN single point with Bader charges (5 atoms, 1,125 k-points): 12 s on 4 vCPUs (AMD EPYC)."]}}